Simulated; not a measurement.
{"formula": "PbB4O7", "space_group": "Pmn2_1", "property": "point defect", "of": {"defect": "C on O's site", "site": ["O", "4b", 0.2194, 0.872, 0.3197]}, "method": {"name": "r²SCAN supercell at one k-point, searched from several starting structures in PBEsol, relaxed in VASP, given its energies by single points in our DFT code, corrected for its size, and set against HSE06's band edges", "program": "VASP 6.6.1 for the supercells' structures, with our DFT code for their energies, our DFT code for the band edges and the permittivity, and pydefect 0.10.1 for the correction", "known_error": "Twenty-four acceptors' levels were 0.26 eV from measured ones on average, and mostly too deep; formation energies were 0.5 eV off for Schottky and Frenkel pairs, nearly all in halides, and a like calculation of neutral oxygen vacancies was 0.8 eV off. All those tests but the oxygen vacancies' had VASP's energies for the supercells, and not our DFT code's. The cells weren't relaxed again in our DFT code, which would usually change the energies only slightly. A capture's relaxation and emission peak are more sensitive to that."}, "notes": ["The remaining notes are on the crystal's structure and ground state.", "The gap in r²SCAN is typically 20 to 30% too narrow, by our tests.", "With spin–orbit coupling a gap in r²SCAN is usually too narrow, so it needn't be nearer the real one than the gap without."], "values": {"host_band_gap_eV": 5.63, "stable_charges": [4, 2, 0, -1, -2], "further_charges_may_be_stable": true, "transition_levels": [{"charges": "+4/+2", "above_valence_band_eV": 1.45, "below_conduction_band_eV": 4.18}, {"charges": "+2/0", "above_valence_band_eV": 1.73, "below_conduction_band_eV": 3.9}, {"charges": "0/-1", "above_valence_band_eV": 1.97, "below_conduction_band_eV": 3.66}, {"charges": "-1/-2", "above_valence_band_eV": 3.56, "below_conduction_band_eV": 2.07}], "formation_energy_with_fermi_level_at_valence_band_top_eV": {"+4": -2.14, "+3": 0.11, "+2": null, "+1": 3.19, "0": 4.21, "-1": 6.17, "-2": 9.73}, "formation_energy_with_fermi_level_in_mid_gap_eV": 3.36, "growth_for_these_energies": {"favours_the_defect": "most", "chemical_potentials_from_elements_at_0_K_eV": {"C": 0.0, "O": -3.65}, "in_equilibrium_with": ["elemental C", "elemental Pb", "solid B₂O₃ from the Materials Project"]}, "unpaired_electrons": {"+4": 0, "+2": null, "0": 0, "-1": 1, "-2": 0}, "capture_of_a_carrier": {"charge_before": -2, "captures": "hole", "zero_phonon_line_eV": 3.56, "relaxation_energy_eV": null, "mean_phonon_energy_meV": null, "huang_rhys_factor": null, "classical_barrier_to_nonradiative_capture_eV": null, "emission_peak_if_radiative_eV": null, "emission_width_at_300_K_eV": null}}, "structure": {"cell": {"a": 10.858, "b": 4.46, "c": 4.249}, "sites": [["Pb", "2a", 0, 0.1962, 0], ["B", "4b", 0.1221, 0.6741, 0.4926], ["B", "4b", 0.2485, 0.8233, 0.9653], ["O", "2a", 0, 0.7641, 0.3852], ["O", "4b", 0.1367, 0.7304, 0.8245], ["O", "4b", 0.1446, 0.3609, 0.419], ["O", "4b", 0.2194, 0.872, 0.3197]], "relaxed_in": "r²SCAN", "starting_structure": "a measured one from the Crystallography Open Database"}, "ground_state": {"method": "r²SCAN", "program": "our DFT code", "energy_above_hull_meV_per_atom": 0, "magnetic_order": "none"}, "notes_on_the_results": {"notes": ["Charges from +4 to −2 were calculated, in a supercell of 120 atoms whose images lie 9.6 Å apart. There, at one mean-value k-point, away from Γ, VASP relaxed 24 defect structures with PBEsol, and then, with r²SCAN, the best at each charge that the defect held. A relaxation stops, often at its first step in the second functional, once it is predicted to gain under 4 meV more in the first or 8 meV in the second, and that gain is counted. One that runs out of steps may have up to 50 meV left. The size correction (after Kumagai and Oba) uses a static permittivity of 12 to 22 by axis. Of three sites it is on the one that is lowest at a charge of −2, by 1.29 and 1.36 eV in PBEsol. Its other charges were started only there, and on another site its levels may differ. Of the four sites that O has, only three were calculated.", "Aligned by the mean electrostatic potential, HSE06's valence-band top lies 0.65 eV below r²SCAN's, and its conduction-band bottom 0.17 eV above r²SCAN's, whose gap is 4.80 eV with the supercell's settings. These values leave out spin–orbit coupling, which narrows the ground state's gap by 0.58 eV. Unless it is said below, a deep level stays put while those edges move, so its depth changes by that edge's shift.", "The formation energies and levels are from single points in our DFT code with r²SCAN, at the same k-point, on the structures that VASP relaxed: the perfect cell's and the defect's at charges of +4, +3, +2, +1, 0, −1 and −2. The elements' energies are our DFT code's too, as the chemical potentials are. The structures, the spins, the orbitals that decide which states count and the relaxation that follows a capture are VASP's. So are r²SCAN's own gap and band edges above, and the energy by which the perfect crystal traps a carrier, which therefore compares only roughly with the energies here.", "The level (+4/+2) takes more than one electron at once (negative U), and there the charge +3 lies 0.81 eV higher. The level (+2/0) takes more than one electron at once (negative U), and there the charge +1 lies 0.71 eV higher.", "At a charge of −2, it has 3 B at 1.54 Å, where O had 3 B at 1.53 to 1.56 Å. At a charge of −1, with one unpaired electron and 62% of the atoms' spin on one C, it has 3 B at 1.56 Å, where O had 3 B at 1.53 to 1.56 Å. At a charge of 0, it has 3 B at 1.59 Å, where O had 3 B at 1.53 to 1.56 Å. At a charge of +2, it has 1 O at 1.29 Å and 2 B at 1.56 to 1.65 Å, where O had 3 B at 1.53 to 1.56 Å (of which 1 B is now 2.79 Å away), and lies 0.9 Å off the site, and one B atom has moved 0.8 Å off its site. At a charge of +4, it has 2 O at 1.24 to 1.30 Å and 1 B at 1.53 Å, where O had 3 B at 1.53 to 1.56 Å (of which 2 B are now 2.48 to 3.01 Å away), and lies 1.5 Å off the site, and one O atom has moved 0.9 Å towards the defect's site.", "At a charge of −2 the defect can capture a hole from the valence-band top, which frees 3.56 eV. The energy that the atoms then give to phonons is too sensitive to the small forces that were left on the initial structure, so it isn't given, and nor is what follows from it. Any error in HSE06's gap passes into these energies. The hole is taken from its band's edge, though by this method it first traps itself in this crystal, by 0.31 eV, which would lower the zero-phonon line by as much.", "O₂ is taken as no richer than at 1000 K and 1 bar, and all else is at 0 K. With the Fermi level near enough to the valence-band top, or less than 0.76 eV below the conduction-band bottom, its energy is below zero, so it would form until it had pushed the Fermi level back.", "The size correction reaches 1.7 eV, so the energy at a charge of +4 is less sure. No charge more positive than +4 was calculated, though it may reach one, so a level may be missing, and the formation energy too high. Only the nearest neighbours are listed, so longer bonds may be left out. In such a compound of Pb, HSE06's gap may be too wide as well as too narrow, and the levels' depths err with it. The edges' error also passes into the formation energies of charged states, and of those with a shallow or localised carrier.", "With two or more holes, this defect may have a lower structure than the search found, since the atoms around it can then bond or move in more ways than were tried. So the values that this is likeliest to change aren't given, and the others are for the structures that were found."]}, "run_times": {"this_property": ["Our DFT code, r²SCAN single point, 9 runs: from 11 s (24 atoms, 60 k-points) to 42 s (120 atoms, 1 k-point, spin-polarised, charged cell) on 4 vCPUs, summing to 4.4 min.", "Our DFT code, HSE06 single point with band energies (24 atoms, 36 k-points, bands at 3 k-points): 42 s on 16 vCPUs (AMD EPYC).", "Our DFT code, r²SCAN single point with band energies (24 atoms, 147 k-points, bands at 4 k-points): 23 s on 4 vCPUs (Intel Xeon).", "Our DFT code, r²SCAN DFPT Γ-point phonons, permittivity and Born charges with their ground state (24 atoms, 60 k-points, further k-points of its own for the field's response): 50 s on 16 vCPUs (AMD EPYC).", "pydefect, finite-size charge corrections, 30 runs: 1 to 3 s each on 4 vCPUs (AMD EPYC), summing to 55 s.", "Its runs, timed or not, include those on the perfect crystal, and any on an element, but not those behind its hull of competing phases."]}}